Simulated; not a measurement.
{"formula": "SrNbAsO6", "space_group": "P312", "property": "elastic stiffness", "method": {"name": "r²SCAN, from the stresses under strains of about 1% with the atoms relaxed, at 0 K", "program": "dft", "known_error": "In our tests of r²SCAN on semiconductors and insulators without moments, the bulk modulus was typically 6% from the measured one (167 crystals), and the shear modulus 4%, mostly too high (57)."}, "notes": ["The constants are the independent ones, in Voigt's notation, with x along a and y in the plane of a and b.", "The first three moduli are a polycrystal's, as Hill's means of Reuss's and Voigt's bounds, and they give the sound speeds and the Debye temperature. The hydrostatic bulk modulus is a single crystal's, in the limit of zero pressure. The minimum conductivity is Cahill's estimate of what vibrations alone would carry in the same solid fully disordered, at high temperature, and isn't the crystal's.", "An elastically stable crystal can still have unstable vibrations.", "The remaining notes are on the crystal's structure and ground state.", "The gap in r²SCAN is typically 20 to 30% too narrow, by our tests."], "structure": {"cell": {"a": 5.134, "c": 5.333}, "sites": [["Sr", "1a", 0, 0, 0], ["Nb", "1d", "1/3", "2/3", 0.5], ["As", "1f", "2/3", "1/3", 0.5], ["O", "6l", 0.3944, 0.0215, 0.3022]], "relaxed_in": "r²SCAN", "starting_structure": "a calculated one from the Alexandria database"}, "values": {"bulk_modulus_GPa": 110, "shear_modulus_GPa": 47.9, "young_modulus_GPa": 125, "poisson_ratio": 0.31, "elastically_stable": true, "elastic_constants_GPa": {"C11": 247, "C12": 128, "C13": 56.7, "C33": 117, "C44": 41.5, "C15": 20.0}, "density_g_per_cm3": 4.79, "hydrostatic_bulk_modulus_GPa": 98.0, "bulk_modulus_bounds_GPa": [98.0, 122], "shear_modulus_bounds_GPa": [42.7, 53.1], "universal_anisotropy_index": 1.5, "bulk_over_shear_modulus": 2.29, "young_moduli_along_x_y_z_GPa": [152, 152, 99.9], "linear_compressibilities_along_x_y_z_per_TPa": [1.61, 1.61, 6.99], "longitudinal_sound_speed_km_per_s": 6.02, "transverse_sound_speed_km_per_s": 3.16, "mean_sound_speed_km_per_s": 3.53, "debye_temperature_K": 442, "minimum_lattice_thermal_conductivity_W_per_m_K": 1.2}, "ground_state": {"method": "r²SCAN", "program": "dft", "energy_above_hull_meV_per_atom": 71, "magnetic_order": "none"}, "run_times": {"this_property": ["r²SCAN relaxation in a fixed cell for the elastic constants, 4 runs (9 atoms, 6×6×6 k-mesh): from 13 s (6 steps) to 16 s (5 steps) on 16 vCPUs (AMD EPYC), summing to 59 s.", "r²SCAN relaxation in a fixed cell for the elastic constants (9 atoms, 6×6×6 k-mesh, 1 step): 12 s on 4 vCPUs (AMD EPYC).", "Together these used 17 vCPU-minutes."]}}